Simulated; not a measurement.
{"title": "SiH₂(g) + H* → SiH₃*, at a surface Si atom on H-covered Si(001)-2×1", "sort": "insertion in a surface bond", "process": "epitaxy on Si from the vapour, or its doping, pretreatment or contamination", "equation": "SiH₂(g) + H* → SiH₃*", "surface": "H-covered Si(001)-2×1: rows of dimers, eight to a cell. Each dangling bond bears H. The site is a surface Si atom. In the equation, * marks a group on the surface.", "molecules": ["silylene"], "series": [{"series": "insertion in a surface bond, as the reaction changes (crystal: Si; face: (001)-2×1; cover of the other sites: H; at a surface Si atom)", "what_changes": "the reaction", "here": "SiH₂(g) + H* → SiH₃*"}, {"series": "insertion in a surface bond, as the crystal changes (reaction: SiH₂(g) + H* → SiH₃*; face: (001)-2×1; cover of the other sites: H)", "what_changes": "the crystal", "here": "Si, at a surface Si atom"}, {"series": "insertion in a surface bond, as the crystal changes (reaction: SiH₂(g) + H* → SiH₃*; face: (001)-2×1; cover of the other sites: H; strain: that of growth on Si; at a surface Si atom)", "what_changes": "the crystal", "here": "Si"}, {"series": "insertion in a surface bond, as the face changes (reaction: SiH₂(g) + H* → SiH₃*; crystal: Si; cover of the other sites: H)", "what_changes": "the face", "here": "(001)-2×1, at a surface Si atom"}, {"series": "insertion in a surface bond, as the site's atoms change (reaction: SiH₂(g) + H* → SiH₃*; crystal: Si; face: (001)-2×1; cover of the other sites: H)", "what_changes": "the site's atoms", "here": "at a surface Si atom"}, {"series": "insertion in a surface bond, as the strain changes (reaction: SiH₂(g) + H* → SiH₃*; crystal: Si; face: (001)-2×1; cover of the other sites: H; at a surface Si atom)", "what_changes": "the strain", "here": "none"}, {"series": "insertion in a surface bond, as a guest atom changes (reaction: SiH₂(g) + H* → SiH₃*; crystal: Si; face: (001)-2×1; cover of the other sites: H; at a surface Si atom)", "what_changes": "a guest atom", "here": "none"}], "method": {"slab": "The slab has 7 atomic layers, and was built at the bulk's r²SCAN+rVV10 lattice constants. Its lowest two layers are held, as is the underside's ending of H. The top's reconstruction and cover were chosen, and weren't tested against others. For this record DFT relaxed all but the 64 held atoms of the slab's 160 (Si₁₁₂H₄₈), in a periodic cell of 15.37 by 15.37 Å at 90° (2.36 nm²) that is 27.5 Å high.", "dft": "Plane-wave PAW DFT in our DFT code, with a cutoff of 510 eV (around which the plane waves fade out), the single k-point (0.25, 0.25), Gaussian smearing of 0.02 eV and a dipole correction. Each gas is one molecule in a box, at the same cutoff. Structures were converged on r²SCAN+rVV10's own forces, to 0.03 eV/Å unless a doubt says otherwise, by our optimiser, in which a learned potential only chooses the next point. Each energy is then a single point with a search for lower electronic states, magnetic ones included. The values in HSE06-D3(BJ), rev-vdW-DF2, RPBE and ωB97M-V are such single points on r²SCAN+rVV10's structures, and not those methods' own minima or saddles. RPBE has no dispersion term, so can put a state that dispersion binds, as it does a large adsorbed molecule, far too high.", "search": "Paths were searched with the potential PET-MAD (PET-MAD-S 1.6, learned from r²SCAN without spin), with D3(BJ) added. From 1 choice of reacting atoms it relaxed 112 poses with the bonds half made, tried to climb from 16 of them to saddles, and drove the bonds from 10 other starts, and found 11 paths, repeats included. One of the lowest paths was then tried in DFT. A lower path, or another reaction altogether, may exist. Any barrier between the gas and the path's start wasn't searched for in DFT.", "clusters": "A value “on a cluster” is the slab's in ωB97M-V, plus the named method's less ωB97M-V's on H12Si5, which is cut from each structure around the reacting atoms, with H on its 8 cut bonds. A gas is its own cluster. Those runs are our DFT code's, all-electron and scalar-relativistic, with the functionals in x2c-TZVPPall with added diffuse functions, and with no counterpoise correction. CCSD(T) is on restricted Hartree–Fock orbitals, with a frozen core and frozen natural orbitals, in x2c-TZVPPall, and MP2 adds the step to x2c-QZVPPall with diffuse functions, without extrapolating. Whatever the cluster leaves out, such as most of a molecule's binding by dispersion, stays the hybrid's. As a test of the cut, the change from r²SCAN+rVV10 to ωB97M-V in the reaction energy differs by 0.05 eV between cluster and slab, or 2% of that value.", "zero_point_terms": "They are harmonic, from the vibrations of 9 atoms at and around the reacting bonds, with all the others held. Each is for r²SCAN+rVV10's own states, and needn't suit a method whose value is between others."}, "known_errors": ["This sort of step hasn't been checked against measurements. Where 17 of our saddles' energies from the gas were set against experiments, mostly for small molecules on silicon and metals, r²SCAN+rVV10 was off by 0.38 eV on average (70% of their mean size), and too low in 16. On the same structures the error was 0.30 eV (55%) in rev-vdW-DF2, 0.28 eV (51%) in RPBE.", "In 94 random steps of this kind, a second search with two to four times the tries found a path more than 0.1 eV lower, or one with no barrier, in 6, where barriers averaged 1.0 eV. Six slower ones hadn't ended, and neither search can find a mechanism that wasn't among its routes.", "On our structures, mostly of non-metals, VASP's single points repeated 133 of r²SCAN+rVV10's barriers to 0.008 eV on average (1% of their mean size), and 159 reaction energies to 0.012 eV (1%). A finer k-mesh moved such values by under 0.01 eV on average (under 1%), and by 0.17 eV at most.", "Energies are electronic ones, extrapolated to no smearing, with no zero-point, thermal or entropy terms and no spin–orbit coupling. They hold for this slab and coverage, and the slab's size wasn't varied for this case."], "doubts": ["Some of these results are doubtful; see the notes after them."], "reacting_bonds": {"site_and_mechanism": "the Si atom enters the Si–H bond", "bonds_to_form": ["Si161–Si11", "Si161–H159"], "bonds_to_break": ["Si11–H159"]}, "outcome": "No barrier was found along this path. DFT followed it downhill to the reacted state. It starts 0.20 eV below the reactants apart, with the gas's nearest atom 2.9 Å from one of the surface's.", "values": [{"quantity": "barrier from the path's start to its end", "definition": "No saddle was found, in r²SCAN+rVV10. The other methods didn't test that.", "eV": {"r²SCAN+rVV10": 0.0}}, {"quantity": "reaction energy", "definition": "The energy of the path's end less that of the reactants apart. It's negative where the step releases energy. The product is the minimum in which this path ends, and may not be the lowest.", "eV": {"r²SCAN+rVV10": -2.98, "CCSD(T) on a cluster": -2.74, "HSE06-D3(BJ)": -3.04, "rev-vdW-DF2": -2.75, "RPBE": -2.47, "ωB97M-V": -2.68}, "agreement": "The slab's 4 methods with dispersion agree on the sign, and span 0.36 eV, or 12% of r²SCAN+rVV10's value. RPBE, without dispersion, has the same sign as r²SCAN+rVV10.", "zero_point_term_to_add_eV": {"r²SCAN+rVV10": 0.15}}], "states": {"about": "All of these are r²SCAN+rVV10's, unless a key names another method. An atom's number is its place in the cell, and a bonded neighbour is any atom within about 1.3 times the sum of the covalent radii, which at a saddle can be a mere contact. Energies count from the surface before the step, with any arriving gas far away. Stiff vibrations are the harmonic ones above 1300 cm⁻¹, of the atoms around the reacting bonds alone. Bader's charges are left out where their basins were doubtful, and on a slab with covalent bonds between like atoms, where their signs can mislead. Löwdin's are on another scale, and are too positive by the electrons that their orbitals miss, as their mean shows. A slab's gap and edges are those of the whole thin slab at its k-points, surface states and underside included, so they aren't the material's own. Those points omit Γ, so they can overstate even the slab's gap, and serve only to compare states. Where a molecule has no bound empty level, its LUMO is a state of its box. The dipole is the whole cell's, and is positive where its positive end is on top.", "in_order": [{"state": "the surface before the step", "is": "a minimum", "lengths_Å": {"Si11–H159": 1.49}, "stiff_vibrations_per_cm": [2154, 2161], "bonded_neighbours_Å": {"Si11": "H159 1.49, Si23 2.36, Si27 2.36, Si12 2.41", "H159": "Si11 1.49"}, "loewdin_charges_e": {"Si11": 0.15, "H159": -0.04, "mean of all atoms": 0.04}, "gap_eV": {"r²SCAN+rVV10": 1.98, "HSE06-D3(BJ)": 2.43}, "band_edges_from_the_vacuum_eV": {"r²SCAN+rVV10": {"highest_filled": -5.37, "lowest_empty": -3.4}, "HSE06-D3(BJ)": {"highest_filled": -5.62, "lowest_empty": -3.19}}, "dipole_e_Å": 0.21}, {"state": "the arriving gas", "is": "a molecule of SiH₂", "stiff_vibrations_per_cm": [2040, 2044], "bonded_neighbours_Å": {"Si161": "H163 1.52, H162 1.52"}, "loewdin_charges_e": {"Si161": 0.29, "mean of all atoms": 0.05}, "homo_lumo_gap_eV": {"r²SCAN+rVV10": 2.58, "HSE06-D3(BJ)": 3.01}}, {"state": "the path's start", "is": "no minimum, but the point from which DFT's free relaxation began, as the potential's search placed it", "energy_eV": -0.2, "lengths_Å": {"Si161–Si11": 4.06, "Si161–H159": 2.88, "Si11–H159": 1.51}}, {"state": "the path's end", "is": "a minimum", "energy_eV": -2.98, "lengths_Å": {"Si161–Si11": 2.34, "Si161–H159": 1.49, "Si11–H159": 3.19}, "stiff_vibrations_per_cm": [2149, 2196, 2208, 2213], "bonded_neighbours_Å": {"Si11": "Si161 2.34, Si23 2.36, Si27 2.36, Si12 2.41", "H159": "Si161 1.49", "Si161": "H163 1.49, H162 1.49, H159 1.49, Si11 2.34"}, "loewdin_charges_e": {"Si11": 0.0, "H159": -0.07, "Si161": 0.41, "mean of all atoms": 0.04}, "gap_eV": {"r²SCAN+rVV10": 1.98, "HSE06-D3(BJ)": 2.43}, "dipole_e_Å": 0.2}]}, "structures": {"about": "Positions in Å of the reacting groups and the atoms that hold them, with the vacuum along +z. The slab is periodic in its plane, so two bonded atoms may be printed a cell apart. The minima and saddles are r²SCAN+rVV10's.", "the path's start": "Si11 8.42 7.70 15.02; Si12 10.83 7.69 15.01; Si23 7.80 5.77 13.80; Si27 7.80 9.61 13.79; H159 7.91 7.72 16.45; Si161 8.88 8.98 18.85; H162 9.17 7.64 19.53; H163 7.51 9.05 19.53", "the path's end": "Si11 8.40 7.69 15.00; Si12 10.81 7.69 14.98; Si23 7.80 5.77 13.76; Si27 7.80 9.61 13.76; H159 6.16 7.71 17.26; Si161 7.64 7.64 17.21; H162 8.08 6.37 17.85; H163 8.21 8.78 17.97"}, "notes_on_the_results": {"doubts": ["The single point of the arriving gas has a force of 0.24 eV/Å, where the run that made its structure had 0.01."]}, "run_times": ["relaxations with the learned potential PET-MAD and D3(BJ) (160 atoms): 26 s on 8 vCPUs (AMD EPYC).", "search for the step's paths with the learned potential PET-MAD and D3(BJ) (163 atoms): 1,560 s on 16 vCPUs (Intel Xeon).", "r²SCAN+rVV10 relaxation in our DFT code, with the learned potential PET-MAD choosing the steps, 4 runs (160 to 163 atoms): 46 to 239 s each on 16 vCPUs (AMD EPYC).", "r²SCAN+rVV10 single point in our DFT code, with a search for lower electronic states, 6 runs (160 to 163 atoms): 113 to 793 s each on 16 vCPUs (AMD EPYC).", "r²SCAN+rVV10 relaxation of a molecule in our DFT code, with the learned potential PET-MAD choosing the steps (3 atoms): 16 s on 8 vCPUs (AMD EPYC).", "r²SCAN+rVV10 single point of a molecule in our DFT code, with a search for lower electronic states (3 atoms): 55 s on 8 vCPUs (AMD EPYC).", "r²SCAN+rVV10 search for saddles and their ends in our DFT code, with the learned potential PET-MAD choosing the steps (163 atoms): 479 s on 16 vCPUs (AMD EPYC).", "rev-vdW-DF2 single point of a molecule in our DFT code, with a search for lower electronic states (3 atoms): 14 s on 8 vCPUs (AMD EPYC).", "RPBE single point of a molecule in our DFT code, with a search for lower electronic states (3 atoms): 8 s on 8 vCPUs (AMD EPYC).", "HSE06-D3(BJ) single point of a molecule in our DFT code, with a search for lower electronic states (3 atoms): 20 s on 8 vCPUs (AMD EPYC).", "ωB97M-V single point of a molecule in our DFT code, with a search for lower electronic states (3 atoms): 45 s on 8 vCPUs (AMD EPYC).", "rev-vdW-DF2 single point in our DFT code, with a search for lower electronic states, 2 runs (160 to 163 atoms): 60 to 104 s each on 16 vCPUs (AMD EPYC).", "RPBE single point in our DFT code, with a search for lower electronic states, 2 runs (160 to 163 atoms): 47 to 80 s each on 16 vCPUs (AMD EPYC).", "HSE06-D3(BJ) single point in our DFT code, with a search for lower electronic states, 2 runs (160 to 163 atoms): 19 to 34 s each on one H200.", "ωB97M-V single point in our DFT code, with a search for lower electronic states, 2 runs (160 to 163 atoms): 67 to 77 s each on one H200.", "r²SCAN+rVV10 force constants by finite differences in our DFT code, 2 runs (160 to 163 atoms): 451 to 723 s each on 16 vCPUs (AMD EPYC).", "r²SCAN+rVV10 force constants by finite differences in our DFT code (3 atoms): 43 s on 8 vCPUs (AMD EPYC).", "single points of a molecule or a capped cluster in HSE06-D3(BJ), ωB97M-V, r²SCAN+rVV10, in a triple-zeta basis, in our DFT code, 3 runs (3 to 17 atoms): 4 to 15 s each on 8 vCPUs (AMD EPYC).", "CCSD(T) of a molecule or a capped cluster in a triple-zeta basis, with MP2 in a quadruple-zeta one, in our DFT code, 3 runs (3 to 17 atoms): 5 to 97 s each on 8 vCPUs (AMD EPYC)."]}